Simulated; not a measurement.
{"formula": "Sn6AsTe3Se2", "space_group": "C2/m", "property": "relaxed structure and formation energy", "method": {"name": "r²SCAN+rVV10", "program": "our DFT code"}, "notes": ["A learned potential took the relaxation's first steps, and DFT finished it. No distortion of lower symmetry was looked for, except any that an order of spins or orbitals brings, so the crystal may be unstable against one.", "The values with spin–orbit coupling rest on a further run, with no atom moved. All the others leave it out. In our tests on six compounds, our DFT code and VASP differed by 0.01 eV per atom on average in the coupling's effect on the formation energy.", "The hull is built from a list of measured and predicted phases of these elements, in the same method. Most of those were relaxed by a learned potential and then loosely by DFT, which in a few left the potential's cell as it was.", "The states at the Fermi level are averaged over about 0.1 eV.", "A label such as Sn1 counts that element's sites, in the structure's order.", "Our list of phases has no other structure of this formula, so none was compared."], "values": {"formation_energy_eV_per_atom": -0.282, "energy_above_hull_meV_per_atom": 35, "cohesive_energy_eV_per_atom": 3.35, "band_gap_eV": 0.0, "states_at_fermi_level_per_eV_per_atom": 0.32, "unenhanced_sommerfeld_coefficient_mJ_per_K2_per_mol_of_atoms": 0.75, "density_g_per_cm3": 6.48, "volume_Å3_per_atom": 28.38, "magnetic_order": "none", "formation_energy_with_spin_orbit_eV_per_atom": -0.272, "band_gap_with_spin_orbit_eV": 0.0, "states_at_fermi_level_with_spin_orbit_per_eV_per_atom": 0.32, "dimensions_of_bonding": 3, "is_polar": false, "nearest_neighbours_Å": {"Sn–As": 2.9, "Sn–Se": 2.99, "Sn–Te": 3.09}, "neighbours": {"Sn1": "1 As at 2.92 Å, 2 Se at 3.03 Å and 3 Te (2 at 3.09 and 1 at 3.18 Å) [SnAsSe₂Te₃ octahedron, angles 87 to 93°]", "Sn2": "1 As at 2.90 Å, 2 Se at 2.99 Å and 3 Te (2 at 3.11 and 1 at 3.20 Å) [SnAsSe₂Te₃ octahedron, angles 86 to 94°]", "As": "6 Sn (4 at 2.90 and 2 at 2.92 Å)", "Te1": "6 Sn (4 at 3.11 and 2 at 3.18 Å)", "Te2": "6 Sn (2 at 3.09, 2 at 3.11 and 2 at 3.20 Å)", "Se": "6 Sn (4 at 2.99 and 2 at 3.03 Å)"}, "lowest_mixture_of_other_formulas": [{"formula": "SnTe", "space_group": "Fm-3m", "share_of_atoms": 0.5, "formation_energy_eV_per_atom": -0.283, "structure_is_from": "the Materials Project"}, {"formula": "SnSe", "space_group": "Pnma", "share_of_atoms": 0.333, "formation_energy_eV_per_atom": -0.478, "structure_is_from": "the Materials Project"}, {"formula": "SnAs", "space_group": "I4mm", "share_of_atoms": 0.167, "formation_energy_eV_per_atom": -0.094, "structure_is_by_analogy": true}], "energy_above_that_mixture_meV_per_atom": 35}, "structure": {"cell": {"a": 7.453, "b": 12.937, "c": 7.486, "beta": 109.33}, "sites": [["Sn", "4i", 0.2454, 0, 0.7668], ["Sn", "8j", 0.2379, 0.1614, 0.2281], ["As", "2a", 0, 0, 0], ["Te", "2d", 0, 0.5, 0.5], ["Te", "4h", 0, 0.1668, 0.5], ["Se", "4g", 0, 0.3321, 0]], "relaxed_in": "r²SCAN+rVV10", "before_relaxation": {"source": "a calculated one from the Alexandria database", "space_group": "C2/m", "cell": {"a": 7.569, "b": 13.142, "c": 7.525, "beta": 109.59}, "sites": [["Sn", "4i", 0.2455, 0, 0.7666], ["Sn", "8j", 0.2378, 0.1616, 0.2277], ["As", "2a", 0, 0, 0], ["Te", "2d", 0, 0.5, 0.5], ["Te", "4h", 0, 0.1668, 0.5], ["Se", "4g", 0, 0.3322, 0]]}}, "notes_on_the_results": {"notes": ["Through its 1 As, 3 Te and 2 Se, each Sn shares edges with 12 Sn, and corners with 6 Sn (Sn–As/Se/Te–Sn 177 to 180°).", "The formation energy is relative to grey Sn, grey As, trigonal Te and trigonal Se.", "No moments survive from a start with parallel spins."], "on_the_method": {"known_error": "On compounds with a large volume per atom in our tests, it missed measured formation enthalpies by 0.06 eV per atom and volumes by 1.7% on average. Its competing phases and elements may have used any of our builds. Put on one zero, their energies agreed within 0.13 meV per atom in nine of ten, but about one magnetic run in fifty ended in another state."}}, "run_times": {"relaxation_and_ground_state": ["The learned potential PET-MAD, first guess at the structure, which DFT may not use (12 atoms): 13 s on 4 vCPUs (AMD EPYC).", "Our DFT code, r²SCAN+rVV10 single point (12 atoms, 3×3×3 k-mesh, spin-polarised): 15 s on 4 vCPUs (AMD EPYC).", "Our DFT code, r²SCAN+rVV10 single point, 3 runs (12 atoms): from 9 s (96 k-points, light settings) to 16 s (288 k-points) on 16 vCPUs (AMD EPYC), summing to 38 s.", "Our DFT code, r²SCAN+rVV10 relaxation, 2 runs (12 atoms, 5 steps): 16 s (5×5×5 k-mesh) and 35 s (288 k-points) on 16 vCPUs (AMD EPYC).", "Our DFT code, r²SCAN+rVV10 single point with band energies (12 atoms, 135 k-points, bands at 211 k-points): 22 s on 16 vCPUs (AMD EPYC).", "Our DFT code, r²SCAN+rVV10 single point with density of states (12 atoms, 4×4×4 k-mesh, 8×8×8 k-mesh for the density of states): 15 s on 16 vCPUs (AMD EPYC).", "Our DFT code, r²SCAN+rVV10+SOC single point with density of states (12 atoms, 4×4×4 k-mesh, 8×8×8 k-mesh for the density of states): 63 s on 16 vCPUs (AMD EPYC).", "Together these used 52 vCPU-minutes."]}}